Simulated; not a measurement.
{"formula": "CaPtZn", "space_group": "Pnma", "property": "electric field gradients and quadrupole couplings", "method": {"name": "r²SCAN", "program": "dft", "known_error": "These runs use's own PAW data, which differ from the ground state's."}, "notes": ["The gradients are for atoms at rest. Vzz is the tensor's principal value of largest size. A coupling is the size of eQVzz/h, for the isotope's tabulated quadrupole moment Q (Stone, IAEA, INDC(NDS)-0833, 2021).", "Spin–orbit coupling is left out, which can move the gradients at and beside Pt. In our tests it moved some heavy elements' by next to nothing, and Bi's in Bi₂Se₃ by over half.", "We haven't compared a gradient at Pt with measurement, so the known error doesn't cover it."], "caution": "Some of these results are doubtful; see the notes after them.", "values": {"sites": {"Ca": {"Vzz_1e21_V_per_m2": 1.12, "asymmetry": 0.39, "isotope": "43Ca", "quadrupole_coupling_size_MHz": 1.1, "highest_NQR_line_MHz": 0.232}, "Pt": {"Vzz_1e21_V_per_m2": 14.6, "asymmetry": 0.49, "Vzz_axis": "at 82° to its shortest bond (to Zn)"}, "Zn": {"Vzz_1e21_V_per_m2": 2.71, "asymmetry": 0.65, "isotope": "67Zn", "quadrupole_coupling_size_MHz": 8.0, "highest_NQR_line_MHz": 2.24}}}, "structure": {"cell": {"a": 7.079, "b": 4.348, "c": 7.656}, "sites": [["Ca", "4c", 0.0118, 0.25, 0.191], ["Pt", "4c", 0.2881, 0.25, 0.8967], ["Zn", "4c", 0.1625, 0.25, 0.5772]], "relaxed_in": "r²SCAN", "starting_structure": "a calculated one from the Open Quantum Materials Database"}, "ground_state": {"method": "r²SCAN", "program": "dft", "energy_above_hull_meV_per_atom": 0, "magnetic_order": "none"}, "notes_on_the_results": {"notes": ["By Löwdin's projections in the DFT code, Pt's d orbitals hold 9.33 electrons, and dxy + dx²−y² − (dxz + dyz)/2 − dz² is −0.01, with z along the axis of Vzz. These counts move charge from anions to cations, so they compare only between sites with like neighbours, and to about 0.03 electron. A positive imbalance makes Vzz more positive, but uneven p orbitals, which aren't counted, often outweigh it.", "The gradient at Pt is what is left of large parts that cancel.", "At Ca and Zn, a coarser mesh of k-points may change the gradient by up to a quarter, or by 0.04 × 10²¹ V/m² where it is small."]}, "run_times": {"this_property": ["r²SCAN single point with electric field gradients (12 atoms, 792 k-points): 66 s on 4 vCPUs (Intel Xeon).", "r²SCAN single point with electric field gradients on a coarser k-mesh as a check (12 atoms, 400 k-points): 68 s on 4 vCPUs (Intel Xeon).", "r²SCAN single point (12 atoms, 400 k-points): 12 s on 16 vCPUs (AMD EPYC).", "Together these used 12 vCPU-minutes."]}}